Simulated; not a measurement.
{"formula": "ZrFe2", "space_group": "Fd-3m", "property": "the elastic constants, and the bulk, shear and Young's moduli, in a hybrid", "method": {"name": "small strains in a hybrid, starting from the crystal as relaxed in HSEsol", "program": "dft", "run_in": "HSEsol", "in_general": "The crystal is strained slightly along each independent direction, in the hybrid that relaxed it and its own magnetic order. Each cell's atoms are relaxed on a coarse k-mesh, and r²SCAN's change of stress on a fine one corrects for that, except in a magnetic or correlated insulator, or where a strain nearly closes r²SCAN's gap. The moduli are Hill's means at 0 K. The DFT code relaxes the crystal and each strained cell's atoms, and gives the stresses. Our own scripts combine them and fit the constants.", "caveats": ["Those differ slightly, which adds to the error of any difference between the runs, and can by itself fail a check."]}, "caution": "Some of these results are doubtful; see the notes after them.", "values": {"bulk_modulus_in_GPa": 133, "shear_modulus_in_GPa": 77, "Young's_modulus_in_GPa": 194}, "structure": {"origin_choice": 2, "cell": {"a": 7.141}, "sites": [["Zr", "8a", 0.125, 0.125, 0.125], ["Fe", "16d", 0.5, 0.5, 0.5]], "relaxed_in": "HSEsol", "starting_structure": "a measured one from the Crystallography Open Database"}, "notes_on_the_results": {"notes": ["The DFT code strained the relaxed crystal in HSEsol. Its largest moment is 2.94 μB. Its stresses are corrected for a coarse k-mesh by runs of r²SCAN. r²SCAN has next to no gap there, so that correction is rough. HSE06 is poor for d metals. In a magnetic alloy or element, HSEsol has several states of the d orbitals, and one of lower symmetry may lie below this one. In our tests in HSE06 one did in four of eight such metals, by 0.04 to 0.21 eV per atom.", "Elastic constants in GPa (atoms relaxed under strains of about 2%): C₁₁ = 235, C₁₂ = 82.6, C₄₄ = 78.0.", "A polycrystal, by Hill's mean: bulk modulus 133 GPa, shear modulus 77.2 GPa, Young's modulus 194 GPa, Poisson's ratio 0.26.", "With 216 k-points on the coarse mesh in place of 125, the bulk and shear moduli are 136 and 81.4 GPa, and single strains' stiffnesses move by up to 8%.", "Held at the hybrid's lattice and not its own, and with its atoms relaxed, r²SCAN gives a bulk modulus of 125 GPa and a shear modulus of 81.7 GPa."], "on_the_method": {"caveats": ["The DFT code strained the relaxed crystal in HSEsol. Its largest moment is 2.94 μB. Its stresses are corrected for a coarse k-mesh by runs of r²SCAN.", "With 216 k-points on the coarse mesh in place of 125, the bulk and shear moduli are 136 and 81.4 GPa, and single strains' stiffnesses move by up to 8%.", "r²SCAN has next to no gap there, so that correction is rough. HSE06 is poor for d metals. In a magnetic alloy or element, HSEsol has several states of the d orbitals, and one of lower symmetry may lie below this one. In our tests in HSE06 one did in four of eight such metals, by 0.04 to 0.21 eV per atom."]}}, "run_times": {"this_calculation": ["r²SCAN relaxation in a fixed cell for the elastic constants, 3 runs (6 atoms, 14×14×14 k-mesh, spin-polarised): from 10 s (1 step) to 79 s (3 steps) on 16 vCPUs (AMD EPYC), summing to 2.7 min.", "HSEsol relaxation in a fixed cell for the elastic constants, 3 runs (6 atoms, 5×5×5 k-mesh, spin-polarised): from 20 s (1 step) to 3.3 min (3 steps) on 16 vCPUs, summing to 5.9 min.", "r²SCAN single point for the elastic constants, 5 runs (6 atoms, spin-polarised): from 8 s (5×5×5 k-mesh) to 16 s (6×6×6 k-mesh) on 4 vCPUs (AMD EPYC), summing to 62 s.", "r²SCAN single point for the elastic constants (6 atoms, 14×14×14 k-mesh, spin-polarised): 44 s on 4 vCPUs (AMD EPYC).", "r²SCAN single point for the elastic constants, 2 runs (6 atoms, 14×14×14 k-mesh, spin-polarised): 40 to 55 s each on 16 vCPUs (AMD EPYC).", "HSEsol single point for the elastic constants, 2 runs (6 atoms, 6×6×6 k-mesh, spin-polarised): 77 to 82 s each on 16 vCPUs (AMD EPYC).", "Together these used 3.5 vCPU-hours."]}}